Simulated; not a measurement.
{"formula": "MgSe", "space_group": "R3m", "property": "phonon spectrum", "method": {"name": "harmonic phonons by finite displacements in r²SCAN+rVV10", "program": "Our DFT code for the forces and phonopy 4.13 for the dynamical matrices, with our own scripts for the force constants, their interpolation and the sums", "known_error": "In our tests of r²SCAN on insulators without moments, the highest optical frequency at Γ, without any longitudinal shift, was typically 1.3% from the measured one (91 crystals) and the entropy at 298 K 1.2% (62), with nine in ten within about 6 and 4%, but one soft polar mode was 30% too low. Those tests had phonopy's usual interpolation, and not this one, which hasn't been tested against measurement. It's least sure for the softest sound waves, which it can make too stiff or too soft, and so for the displacements, above all in layers, chains or molecules."}, "notes": ["The force constants are from frozen waves at 4 distinct wavevectors, on a superlattice that is at least 8 Å across.", "The LO–TO splitting is from Born charges and ε∞ found by perturbation theory in our DFT code with r²SCAN.", "The optical frequencies at Γ are without the shift of the longitudinal modes.", "On a superlattice under 10 Å across the displacements may be off by 5% or more, since it has few of the long waves on which they rest.", "The sums over the modes are given whether or not the crystal survives to each temperature, and leave out anharmonicity and thermal expansion.", "An instability between the calculated wavevectors could be missed, as could a weak one to a uniform strain.", "The Debye temperature is that of a Debye spectrum with the same mean frequency, and can lie far from the usual one, which rests on the sound waves.", "Wavevectors q are in the reciprocal axes of the conventional cell.", "The remaining notes are on the crystal's structure and ground state.", "The gap in r²SCAN+rVV10 is typically 20 to 30% too narrow, by our tests."], "structure": {"cell": {"a": 4.202, "c": 30.66}, "sites": [["Mg", "3a", 0, 0, 0], ["Mg", "3a", 0, 0, 0.2218], ["Mg", "3a", 0, 0, 0.4443], ["Se", "3a", 0, 0, 0.0838], ["Se", "3a", 0, 0, 0.3058], ["Se", "3a", 0, 0, 0.5281]], "relaxed_in": "r²SCAN+rVV10", "starting_structure": "a calculated one from the Alexandria database"}, "values": {"has_imaginary_modes": false, "highest_frequency_cm-1": 346, "optical_frequencies_at_gamma_cm-1": [51, 51, 53, 53, 141, 144, 271, 274, 274, 276, 276, 278, 278, 314, 318], "highest_longitudinal_frequency_at_gamma_cm-1": 346, "frequencies_at_zone_boundary_cm-1": {"q = (0, 0, 3/2)": [32, 32, 32, 32, 58, 58, 79, 80, 169, 274, 274, 276, 276, 278, 278, 303, 333, 336], "q = (1/2, 0, 1/2)": [56, 69, 79, 79, 86, 98, 158, 166, 171, 267, 269, 270, 271, 272, 275, 304, 311, 321], "q = (0, 1/2, 1)": [64, 66, 67, 83, 86, 102, 157, 166, 171, 267, 269, 269, 272, 272, 274, 307, 312, 319]}, "dispersion_cm-1": {"(ζ, 0, 0)": {"ζ = 0": [0, 0, 0, 51, 51, 53, 53, 141, 143, 271, 274, 274, 276, 276, 278, 314, 318, 346], "ζ = 3/8*": [53, 70, 74, 78, 89, 96, 139, 163, 165, 268, 269, 271, 272, 274, 276, 306, 314, 320], "ζ = 3/4*": [45, 45, 62, 65, 73, 108, 119, 131, 159, 269, 271, 272, 274, 277, 283, 293, 326, 330], "ζ = 9/8*": [33, 34, 45, 62, 63, 71, 79, 105, 163, 271, 272, 275, 276, 278, 278, 302, 327, 339], "ζ = 3/2": [64, 66, 67, 83, 86, 102, 157, 166, 171, 267, 269, 269, 272, 272, 274, 307, 312, 319]}, "(ζ, ζ, 0)": {"ζ = 0": [0, 0, 0, 51, 51, 53, 53, 141, 143, 271, 274, 274, 276, 276, 278, 314, 318, 346], "ζ = 1/6*": [53, 63, 79, 86, 90, 93, 111, 149, 149, 268, 269, 271, 276, 279, 283, 307, 310, 323], "ζ = 1/4*": [72, 79, 82, 92, 106, 113, 141, 161, 162, 265, 267, 270, 278, 282, 286, 300, 302, 306], "ζ = 1/3*": [64, 76, 87, 107, 118, 127, 154, 159, 162, 264, 267, 269, 283, 287, 289, 292, 294, 299], "ζ = 1/2": [64, 66, 67, 83, 86, 102, 157, 166, 171, 267, 269, 269, 272, 272, 274, 307, 312, 319]}, "(0, 0, ζ)": {"ζ = 0": [0, 0, 0, 51, 51, 53, 53, 141, 144, 274, 274, 276, 276, 278, 278, 314, 317, 343], "ζ = 3/8*": [9, 9, 20, 48, 48, 55, 55, 129, 154, 274, 274, 276, 276, 278, 278, 311, 321, 342], "ζ = 3/4*": [17, 17, 41, 44, 44, 56, 56, 114, 162, 274, 274, 276, 276, 278, 278, 307, 326, 341], "ζ = 9/8*": [25, 25, 39, 39, 57, 57, 60, 97, 167, 274, 274, 276, 276, 278, 278, 304, 330, 338], "ζ = 3/2": [32, 32, 32, 32, 58, 58, 79, 80, 169, 274, 274, 276, 276, 278, 278, 303, 333, 336]}}, "density_of_states": {"bin_width_cm-1": 20, "percent_of_modes": [0, 1, 6, 12, 9, 6, 2, 7, 6, 0, 0, 0, 0, 28, 9, 9, 4, 0]}, "mean_frequency_cm-1": 193, "mean_frequency_by_element_cm-1": {"Mg": 252, "Se": 134}, "debye_temperature_of_the_mean_frequency_K": 370, "widest_gap_cm-1": 93, "branch_groups": [{"branches": 9, "range_cm-1": [0, 171], "kinetic_energy_percent": {"Se": 82, "Mg": 18}}, {"branches": 9, "range_cm-1": [264, 346], "kinetic_energy_percent": {"Mg": 82, "Se": 18}}], "zero_point_energy_meV_per_atom": 35.9, "vibrational_free_energy_meV_per_atom": {"50 K": 35, "100 K": 31, "200 K": 13, "298 K": -16, "600 K": -145, "1000 K": -376}, "vibrational_entropy_J_per_K_mol_atoms": {"50 K": 4.1, "100 K": 11.3, "200 K": 23.5, "298 K": 32.2, "600 K": 48.9, "1000 K": 61.4}, "isochoric_heat_capacity_J_per_K_mol_atoms": {"50 K": 7.0, "100 K": 14.0, "200 K": 20.7, "298 K": 22.9, "600 K": 24.4, "1000 K": 24.7}, "isochoric_specific_heat_at_298_K_J_per_g_K": 0.443, "mean_on_site_force_constant_N_per_m": {"Mg": 100, "Se": 112}, "rms_displacement_along_one_axis_at_298_K_Å": {"Mg": 0.125, "Se": 0.117}, "rms_displacement_along_one_axis_at_0_K_Å": {"Mg": 0.061, "Se": 0.047}, "rms_displacement_by_axis_at_298_K_Å": {"Mg": {"c": 0.129, "perpendicular to c": 0.124}, "Se": {"c": 0.118, "perpendicular to c": 0.116}}}, "measured": ["Measured on MgSe (rock salt, Fm-3m): heat capacity 23.99 J/(K·mol of atoms) (298 K).", "Measured on MgSe (rock salt, Fm-3m): heat capacity 47.98 J/(mol K), or 23.99 J/(K·mol of atoms) (298 K).", "Measured on MgSe (phase not stated): standard entropy 62.8 J/(mol K) (298 K).", "Measured on MgSe (phase not stated): standard entropy 62.8 J/(mol K), or 31.4 J/(K·mol of atoms) (298 K)."], "ground_state": {"method": "r²SCAN+rVV10", "program": "our DFT code", "energy_above_hull_meV_per_atom": 20, "magnetic_order": "none"}, "repeats": [{"of": "harmonic phonons", "report": ["VASP repeated the harmonic phonons with r²SCAN+rVV10, on our DFT code's structure, at all its wavevectors. The Born charges and ε∞ are our DFT code's.", "Stability of the harmonic phonons in r²SCAN+rVV10: no mode is imaginary at the wavevectors that were calculated. A weak instability to a uniform strain can be missed.", "At Γ the optical modes are at 52 (×2), 53 (×2), 142, 144, 271, 273 (×2), 275 (×2), 278 (×2), 314 and 318 cm⁻¹. That is without the field of a longitudinal wave, with which the highest is 346 cm⁻¹. No mode elsewhere is higher.", "On the zone's boundary, where a wave doubles the cell, the lowest mode at each point is 32 cm⁻¹ at q = (0, 0, 3/2), 56 cm⁻¹ at q = (1/2, 0, 1/2) and 64 cm⁻¹ at q = (0, 1/2, 1). The softest has 77% of its kinetic energy on Se and 23% on Mg, and moves the atoms mostly perpendicular to c. Here q is in the reciprocal axes of the conventional cell.", "For this check both codes moved the atoms by about 0.025 Å, and not the first run's 0.003, so our test by energy that the electrons kept their state is looser. VASP's energy at rest isn't tested, since the codes' energies can't be compared.", "VASP repeated the forces on our DFT code's structure."], "run_times": {"this_calculation": ["Our DFT code, r²SCAN+rVV10 single point, 12 runs (6 atoms, 128 k-points): 14 to 23 s each on 4 vCPUs (AMD EPYC), summing to 4.0 min.", "Our DFT code, r²SCAN+rVV10 single point, 30 runs (12 atoms, 64 k-points): 8 to 16 s each on 16 vCPUs (AMD EPYC), summing to 6.0 min.", "phonopy, phonon spectrum and thermal properties from given force constants (6 atoms): 3 s on 4 vCPUs (AMD EPYC)."]}}], "notes_on_the_results": {"notes": ["For the interpolation, each force constant, apart from the dipoles' part, which is summed by Ewald's method, is shared among its pair's periodic images, with weights that fall as the seventh power of their distance, and the shares are then adjusted to meet Born and Huang's conditions of rotational invariance and zero stress. That leaves the modes at the superlattice's own wavevectors as they were calculated.", "The zone's boundary is listed only where a wave doubles the cell. The softest mode there has 77% of its kinetic energy on Se and 23% on Mg, and moves the atoms mostly perpendicular to c.", "The dispersion's lines are in the reciprocal axes of the conventional cell, and run from Γ up to the wave that doubles the primitive cell. A point with * is interpolated, which is least sure for the lowest branches, and can make a real mode imaginary, or an imaginary one real. At ζ = 0 the longitudinal modes have their shift for that direction. On a superlattice under 10 Å across, a low mode with * can be off by half or more, as one was in our test of HfVGe.", "The remaining notes are on the crystal's structure and ground state.", "The crystal lies 20 meV per atom above another structure of this formula, a measured one (COD 9008673) in space group Fm-3m."]}, "run_times": {"this_property": ["Our DFT code, r²SCAN+rVV10 single point, 13 runs (6 atoms, 128 k-points): 13 to 21 s each on 4 vCPUs (AMD EPYC), summing to 4.0 min.", "Our DFT code, r²SCAN+rVV10 single point, 30 runs (12 atoms, 64 k-points): 8 to 20 s each on 16 vCPUs (AMD EPYC), summing to 6.5 min.", "Our DFT code, r²SCAN DFPT permittivity and Born charges with their ground state (6 atoms, 100 k-points, further k-points of its own for the field's response): 33 s on 4 vCPUs (AMD EPYC).", "phonopy, phonon spectrum and thermal properties from given force constants (6 atoms): 2 s on 4 vCPUs (AMD EPYC).", "phonopy, phonon spectrum and thermal properties from given force constants (6 atoms): 3 s on 1 vCPU (Intel Xeon).", "phonopy, phonon density of states from given force constants (6 atoms): 1 s on 1 vCPU (Intel Xeon).", "phonopy, phonon dispersion from given force constants (6 atoms): 1 s on 1 vCPU (Intel Xeon).", "Together these used 2.0 vCPU-hours."]}}